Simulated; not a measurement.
{"material": "amorphous Al₇₀Zr₁₉Hf₁₁ oxide", "family": "amorphous high-κ oxides", "design": {"base": "Al", "second": "Zr", "second_percent": 19, "third": "Hf", "third_percent": 11, "fourth": null, "fourth_percent": 0, "nitrogen": 0}, "nominal_atomic_percent": {"Al": 26.42, "Hf": 4.15, "O": 62.26, "Zr": 7.17}, "method": "One cell of this glass, which learned potentials quenched from the melt and DFT then relaxed. One cell's values scatter about the glass's. Springs kept the hot anions from pairing. So fast a quench leaves more disorder than a real glass has, and the composition may really crystallise or unmix. VASP then calculated the cells in r²SCAN+rVV10 at one k-point, without spin. A cell counts as relaxed if no force is over 0.15 eV/Å. A learned potential proposes how the ions follow a strain or a field, and directions in which it slides are pinned. That can leave one cell's modulus a fifth too high. The moduli are Voigt's averages, an upper bound. Neighbours are counted within 1.32 times the cation's usual distance to its three nearest anions, and their means are over the cations. The mean bond length averages each kind of bond's median. The formation energy is from the elements' crystals and molecules, whose runs had their own cutoff and k-meshes, with no correction. The electrons' responses are plain r²SCAN's. The spectrum is of independent electrons on a finer mesh, with the empty bands raised by HSE06's shift. Tauc's line is fitted where α is 30,000 to 200,000 per cm, and no gap is given where it ends well below the cells' lowest transitions. The index is at 633 nm, from ε∞ in a finite field, with that spectrum's dispersion.", "check_against_measurements": {"summary": "Against measurements on dense films and bulk glasses of oxides and oxynitrides, this method's mean error, and its root-mean-square error in a change, were: density 1% low and 5% (45 cases); Young's modulus 18% low and 21% (29 cases); index 1% high and 3% (34 cases); dielectric constant κ 3% low and 37% (76 cases); Tauc gap 13% low and 23% (31 cases, and 1 with no value). Over amorphous materials of all sorts, they were 1% high and 2% for 50 bond lengths, and 1% high and 13% for 53 coordination numbers. No formation energy or thermal conductivity was compared.", "properties": {"density": {"bar": "met", "least_change_taken_as_resolved": "12%"}, "Young's modulus": {"bar": "missed, with an error in a change of 21% (23% among films), against a bar of 11% and 64% for predicting no change", "least_change_taken_as_resolved": "26%"}, "refractive index": {"bar": "missed, with an error in a change of 4.1% among films, against a bar of 3.5% and 19% for predicting no change", "least_change_taken_as_resolved": "7%"}, "dielectric constant κ": {"bar": "missed, with an error in a change of 37% (45% among films), against a bar of 15% and 90% for predicting no change", "least_change_taken_as_resolved": "57%"}, "Tauc gap": {"bar": "missed, with an error in a change of 23%, against a bar of 9% and 39% for predicting no change", "least_change_taken_as_resolved": "26%"}, "mean bond length": {"bar": "missed, with an error in a change of 2.7% among films, against a bar of 2% and 22% for predicting no change", "least_change_taken_as_resolved": "4%"}, "mean coordination number": {"bar": "missed, with an error in a change of 13% (15% among films), against a bar of 10% and 69% for predicting no change", "least_change_taken_as_resolved": "17%"}}}, "atoms_in_the_cell": {"Al": 26, "Hf": 4, "O": 61, "Zr": 7}, "density_g_per_cm3": 4.537, "youngs_modulus_gpa": 163.142, "mean_coordination": 5.162, "mean_bond_length_angstrom": 1.928, "formation_energy_ev_per_atom": -3.373, "static_dielectric_constant": 12.544, "refractive_index": 1.843, "tauc_gap_ev": 5.505, "bulk_modulus_gpa": 136.913, "shear_modulus_gpa": 62.679, "electronic_dielectric_constant": 3.321, "hse06_gap_between_levels_at_gamma_ev": 5.4, "failures": [], "structure_from_the_learned_potential": {"cubic_cell_side_angstrom": 10.367, "positions_angstrom": {"Al": [[3.982, 2.415, 2.861], [9.946, 4.197, 7.43], [1.516, 1.624, 3.803], [7.532, 2.974, 5.904], [10.148, 9.631, 2.412], [9.593, 7.743, 7.006], [0.458, 5.963, 4.678], [6.567, 5.568, 0.357], [5.535, 7.295, 4.791], [10.04, 3.715, 2.653], [6.482, 4.606, 3.608], [2.685, 10.04, 1.578], [3.882, 7.719, 6.654], [8.797, 6.393, 2.248], [3.311, 2.866, 8.42], [0.313, 1.846, 8.977], [8.91, 3.5, 0.217], [5.821, 0.112, 2.107], [5.728, 2.654, 0.196], [8.169, 0.531, 0.182], [2.529, 5.229, 6.316], [3.027, 6.096, 3.678], [8.721, 8.438, 4.508], [4.547, 2.96, 5.568], [4.799, 7.672, 1.805], [9.266, 6.37, 9.593]], "Hf": [[6.816, 8.183, 8.734], [2.348, 3.78, 0.816], [10.042, 0.318, 6.47], [8.405, 1.52, 3.42]], "O": [[9.457, 4.624, 9.144], [3.177, 8.377, 1.844], [3.371, 3.707, 6.779], [9.451, 10.095, 4.187], [6.516, 1.125, 0.727], [5.998, 8.863, 1.677], [9.767, 5.289, 3.367], [9.121, 1.9, 9.852], [6.028, 9.909, 7.675], [6.616, 0.617, 3.6], [1.488, 7.135, 3.619], [8.4, 4.285, 6.643], [7.687, 6.851, 10.265], [4.926, 8.336, 9.423], [5.865, 5.727, 8.819], [5.128, 1.234, 5.806], [5.675, 7.372, 6.776], [9.949, 6.296, 0.889], [0.687, 5.298, 6.598], [10.302, 2.454, 7.362], [3.398, 4.395, 9.481], [0.305, 3.785, 1.005], [4.449, 8.997, 5.315], [7.931, 9.544, 9.531], [8.151, 6.814, 7.719], [6.935, 8.425, 4.541], [7.227, 5.513, 2.194], [4.804, 2.067, 9.182], [10.302, 2.437, 3.834], [2.79, 10.161, 10.14], [8.506, 9.194, 6.453], [3.021, 6.461, 7.621], [3.215, 1.917, 4.516], [6.507, 5.773, 4.935], [4.131, 0.665, 2.232], [8.572, 2.983, 1.942], [3.162, 9.111, 7.571], [0.272, 0.183, 8.516], [4.47, 3.176, 1.3], [2.19, 7.247, 10.015], [8.896, 0.33, 1.768], [8.113, 1.312, 5.825], [5.017, 6.246, 0.794], [5.989, 3.564, 6.511], [1.393, 0.153, 2.746], [1.306, 0.705, 5.399], [4.71, 6.765, 3.291], [4.927, 3.642, 3.887], [2.571, 5.493, 1.88], [0.654, 8.866, 6.803], [3.152, 1.197, 7.618], [0.649, 9.015, 0.916], [9.218, 8.015, 2.81], [3.672, 6.462, 5.378], [7.531, 3.279, 4.184], [1.816, 2.556, 9.495], [2.24, 2.635, 2.435], [9.588, 7.112, 5.331], [1.987, 4.893, 4.572], [10.254, 7.503, 8.701], [7.046, 3.858, 0.01]], "Zr": [[3.905, 6.332, 9.431], [4.373, 0.001, 8.882], [3.266, 0.265, 5.865], [1.391, 8.869, 8.875], [6.699, 5.502, 6.992], [6.546, 10.112, 5.716], [1.353, 7.213, 1.538]]}}, "structure_relaxed_by_dft": {"cubic_cell_side_angstrom": 10.351, "positions_angstrom": {"Al": [[3.977, 2.418, 2.858], [9.932, 4.187, 7.414], [1.514, 1.62, 3.801], [7.523, 2.962, 5.896], [10.13, 9.619, 2.398], [9.585, 7.724, 6.996], [0.453, 5.956, 4.664], [6.546, 5.559, 0.358], [5.517, 7.29, 4.786], [10.045, 3.711, 2.644], [6.469, 4.603, 3.605], [2.686, 10.035, 1.578], [3.87, 7.706, 6.646], [8.772, 6.385, 2.233], [3.307, 2.863, 8.403], [0.314, 1.839, 8.962], [8.9, 3.495, 0.214], [5.821, 0.111, 2.108], [5.723, 2.647, 0.19], [8.16, 0.528, 0.172], [2.517, 5.225, 6.304], [3.026, 6.077, 3.67], [8.708, 8.428, 4.501], [4.529, 2.949, 5.557], [4.788, 7.663, 1.806], [9.239, 6.358, 9.568]], "Hf": [[6.801, 8.164, 8.712], [2.35, 3.771, 0.808], [10.035, 0.317, 6.459], [8.402, 1.525, 3.412]], "O": [[9.443, 4.611, 9.124], [3.172, 8.371, 1.846], [3.366, 3.709, 6.77], [9.436, 10.081, 4.181], [6.509, 1.119, 0.726], [6.003, 8.84, 1.698], [9.748, 5.286, 3.353], [9.104, 1.896, 9.83], [6.024, 9.902, 7.671], [6.608, 0.622, 3.598], [1.494, 7.133, 3.625], [8.389, 4.275, 6.628], [7.669, 6.842, 10.259], [4.917, 8.331, 9.419], [5.863, 5.739, 8.812], [5.11, 1.226, 5.796], [5.664, 7.363, 6.782], [9.925, 6.28, 0.88], [0.68, 5.297, 6.589], [10.293, 2.445, 7.341], [3.401, 4.391, 9.46], [0.313, 3.779, 0.991], [4.438, 8.957, 5.297], [7.93, 9.523, 9.508], [8.147, 6.793, 7.717], [6.923, 8.411, 4.545], [7.205, 5.506, 2.19], [4.799, 2.07, 9.161], [10.29, 2.438, 3.836], [2.786, 10.155, 10.134], [8.498, 9.174, 6.446], [2.979, 6.466, 7.608], [3.206, 1.926, 4.516], [6.491, 5.767, 4.934], [4.131, 0.665, 2.232], [8.566, 2.985, 1.937], [3.172, 9.103, 7.564], [0.278, 0.18, 8.502], [4.469, 3.173, 1.298], [2.184, 7.239, 10.014], [8.881, 0.336, 1.76], [8.106, 1.306, 5.824], [4.996, 6.236, 0.796], [5.978, 3.551, 6.497], [1.382, 0.16, 2.727], [1.312, 0.685, 5.378], [4.699, 6.749, 3.286], [4.917, 3.644, 3.882], [2.563, 5.486, 1.882], [0.661, 8.847, 6.792], [3.138, 1.197, 7.607], [0.634, 8.995, 0.901], [9.204, 8.003, 2.802], [3.679, 6.434, 5.376], [7.517, 3.275, 4.18], [1.815, 2.557, 9.473], [2.236, 2.628, 2.429], [9.572, 7.1, 5.319], [1.976, 4.882, 4.564], [10.243, 7.483, 8.689], [7.034, 3.853, 0.008]], "Zr": [[3.893, 6.334, 9.415], [4.365, 0.01, 8.873], [3.262, 0.251, 5.855], [1.386, 8.846, 8.868], [6.687, 5.481, 6.98], [6.547, 10.098, 5.714], [1.34, 7.2, 1.548]]}}, "run_times": ["melt and quench on the learned potential PET-MAD-S 1.6 (with VASP's single points, to correct its pressure), 6 runs (98 atoms): 5,560 to 5,667 s each on 4 vCPUs (AMD EPYC).", "r²SCAN+rVV10 relaxation in VASP, 6 runs (98 atoms): 228 to 361 s each on 16 vCPUs (AMD EPYC, Intel Xeon).", "r²SCAN response to a field in VASP, 4 runs (98 atoms): 559 to 1,671 s each on 16 vCPUs (AMD EPYC, Intel Xeon).", "r²SCAN+rVV10 force constants in VASP, 4 runs (98 atoms): 537 to 869 s each on 16 vCPUs (AMD EPYC).", "r²SCAN+rVV10 elastic constants in VASP, 6 runs (98 atoms): 553 to 1,082 s each on 16 vCPUs (AMD EPYC, Intel Xeon).", "HSE06 levels in VASP, 4 runs (98 atoms): 124 to 210 s each on 16 vCPUs (AMD EPYC, Intel Xeon).", "r²SCAN optical spectrum in VASP, 4 runs (98 atoms): 422 to 878 s each on 16 vCPUs (AMD EPYC, Intel Xeon)."]}